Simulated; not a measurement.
{"formula": "Lu2Mo3O12", "space_group": "Pbcn", "property": "point defect", "of": {"defect": "O vacancy", "site": ["O", "8d", 0.2364, 0.3216, 0.4826]}, "method": {"name": "DD-RSH-CAM supercell at one k-point, with the atoms held where r²SCAN left them after a search in PBEsol, and corrected for its size", "program": "VASP 6.6.1, with our DFT code for the band gap and the permittivities, and pydefect 0.10.1 for the correction", "known_error": "Seven anion vacancies' levels were 0.2 eV from measured ones on average."}, "notes": ["VASP then ran DD-RSH-CAM on four of the defect's structures and on the perfect cell, with the atoms held. Those are the states that were stable in r²SCAN or might become so, and the hybrid hasn't tested any other charge. The valence-band top is the perfect cell's highest level, moved by r²SCAN's step from its k-point to the true top, and the gap of 7.9 eV is DD-RSH-CAM's by our DFT code. DD-RSH-CAM's share of exact exchange falls from 100% at short range to 34% at long range, which is the inverse of the crystal's electronic permittivity, and is half way between at 0.4 Å. Where a band edge is made of d levels whose shell isn't full, DD-RSH-CAM's gap can be far too wide: by 1 to 3 eV in the monoxides from MnO to NiO (Liu et al., 2020, J. Phys.: Condens. Matter 32, 015502). In our tests it is 0.7 eV too wide in TiO₂, whose shell is empty, and in LiCoO₂, whose cobalt has no moment, it is 6.5 eV where HSE06 gives 4.2.", "The remaining notes are on the crystal's structure and ground state.", "In a wide-gap oxide of Ti, V, Nb, Ta, Mo or W, the gap in r²SCAN is typically 0 to 15% below the measured edge of absorption, by our tests."], "caution": "Some of these results are doubtful; see the notes after them.", "structure": {"cell": {"a": 13.753, "b": 9.877, "c": 9.982}, "sites": [["Lu", "8d", 0.1183, 0.2492, 0.0338], ["Mo", "4c", 0, 0.974, 0.25], ["Mo", "8d", 0.1439, 0.3939, 0.383], ["O", "8d", 0.0312, 0.3221, 0.4268], ["O", "8d", 0.0602, 0.1286, 0.8682], ["O", "8d", 0.0858, 0.0778, 0.1684], ["O", "8d", 0.1399, 0.4298, 0.9102], ["O", "8d", 0.1668, 0.3616, 0.2122], ["O", "8d", 0.2364, 0.3216, 0.4826]], "relaxed_in": "r²SCAN", "starting_structure": "a calculated one from the Materials Project"}, "values": {"host_band_gap_eV": 7.93, "stable_charges": [2, 1, 0, -1], "transition_levels": [{"charges": "+2/+1", "above_valence_band_eV": 4.91, "below_conduction_band_eV": 3.02}, {"charges": "+1/0", "above_valence_band_eV": 5.41, "below_conduction_band_eV": 2.52}, {"charges": "0/-1", "above_valence_band_eV": 7.86, "below_conduction_band_eV": 0.07}]}, "ground_state": {"method": "r²SCAN", "program": "our DFT code", "energy_above_hull_meV_per_atom": 0, "magnetic_order": "none"}, "notes_on_the_results": {"notes": ["Charges from +2 to −2 were calculated, in a supercell of 68 atoms whose images lie 9.9 Å apart. There, at one mean-value k-point, away from Γ, VASP relaxed eleven defect structures with PBEsol, and then, with r²SCAN, the best at each charge that the defect held. A relaxation stops, often at its first step in the second functional, once it is predicted to gain under 4 meV more in the first or 8 meV in the second, and that gain is counted. One that runs out of steps may have up to 50 meV left. The size correction (after Kumagai and Oba) uses a static permittivity of 6.7 to 7.3 by axis. Of three sites it is on the one that is lowest at a charge of +2, by 0.35 and 1.24 eV in PBEsol. Its other charges were started only there, and on another site its levels may differ. Of the six sites that O has, only three were calculated.", "As the Fermi level rises through the gap, the defect's charge goes from +2 to +1, then 0, then −1. (+2/+1) lies 4.91 eV above the valence-band top and 3.02 eV below the conduction-band bottom. (+1/0) lies 5.41 eV above the valence-band top and 2.52 eV below the conduction-band bottom. (0/−1) lies 7.86 eV above the valence-band top and 0.07 eV below the conduction-band bottom.", "Counting from the valence-band top, the study from r²SCAN's energies, in HSE06's gap of 5.5 eV, has (+2/+1) at 3.47 eV; (+1/0) at 3.88 eV. That puts (+2/+1) 2.02 eV and (+1/0) 1.60 eV below HSE06's conduction-band bottom.", "At a charge of +2, one O atom nearby moves 2.6 Å, into the empty site (so that the vacancy is then on that atom's site), and then has 1 Mo at 1.73 Å and 1 Lu at 2.34 Å. At a charge of +1, with one unpaired electron and 74% of the atoms' spin on one Mo, one O atom nearby moves 2.7 Å, into the empty site (so that the vacancy is then on that atom's site), and then has 1 Mo at 1.79 Å and 1 Lu at 2.20 Å. At a charge of 0, its nearest Mo (at first 1.76 Å away) moves about 0.2 Å inwards. At a charge of −1, with one unpaired electron and 80% of the atoms' spin on one Mo, its nearest Mo (at first 1.76 Å away) moves about 0.2 Å inwards.", "At a charge of −1, DD-RSH-CAM leaves a force of 4.1 eV/Å, net of any in the perfect cell, on an atom, so that state might gain up to some tenths of an eV by relaxing.", "At a charge of +2 and +1 the vacancy has moved from the site that is named to a neighbouring one, which may be of another kind. Only the nearest neighbours are listed, so longer bonds may be left out.", "The level (0/−1) lies so near the conduction-band bottom that the charge −1 may not be stable. In the study in r²SCAN, the last electron at a charge of −1 is bound hardly more deeply, if at all, than one that traps itself in the perfect crystal, which gains 0.71 eV with its self-interaction avoided. So it may belong or pass to the host, and that charge may not be stable."]}, "run_times": {"this_property": ["Our DFT code, r²SCAN DFPT permittivity and Born charges with their ground state (68 atoms, 8 k-points, further k-points of its own for the field's response): 6 s on one H100 GPU.", "Our DFT code, RPA@r²SCAN dielectric matrix at one q-point with its ground state (68 atoms, 1 k-point, 5,657 empty bands, 100 eV screening cutoff): 27 min on 16 vCPUs (Intel Xeon).", "Our DFT code, DD-RSH-CAM single point (68 atoms, 4 k-points): 7.9 min on 32 vCPUs (Intel Xeon).", "Our DFT code, DD-RSH-CAM's screened stand-in single point with band energies (68 atoms, 4 k-points, bands at 4 k-points): 18 min on 32 vCPUs (Intel Xeon).", "Our DFT code, r²SCAN single point (68 atoms, 8 k-points): 43 s on 4 vCPUs (Intel Xeon 6975P-C).", "Our DFT code, HSE06 single point with band energies (68 atoms, 4 k-points, bands at 4 k-points): 17 min on 32 vCPUs (AMD EPYC).", "Our DFT code, r²SCAN single point with band energies (68 atoms, 3×3×3 k-mesh, bands at 4 k-points): 2.1 min on 4 vCPUs (Intel Xeon Platinum 8259CL).", "Our DFT code, r²SCAN DFPT Γ-point phonons, permittivity and Born charges with their ground state (68 atoms, 8 k-points, further k-points of its own for the field's response): 8.0 min on 16 vCPUs (AMD EPYC).", "pydefect, finite-size charge corrections, 15 runs: 1 to 4 s each on 4 vCPUs, summing to 42 s.", "Its runs, timed or not, include those on the perfect crystal, and the semilocal search for the defect's structures."]}}